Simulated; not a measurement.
{"formula": "Rb4CaCd3Cl12", "space_group": "Im-3m", "property": "band gap", "method": {"name": "HSE06, without phonons or spin–orbit coupling, but for the values that name the coupling", "program": "dft"}, "notes": ["Whether the gap is direct is left open, since the calculated cell is nearly 4 copies of a smaller one, whose bands it folds together."], "values": {"band_gap_eV": 4.17, "gap_type": null, "least_direct_gap_eV": null, "band_gap_with_spin_orbit_eV": 4.17}, "structure": {"cell": {"a": 10.427}, "sites": [["Rb", "8c", 0.25, 0.25, 0.25], ["Ca", "2a", 0, 0, 0], ["Cd", "6b", 0, 0.5, 0.5], ["Cl", "12d", 0.25, 0, 0.5], ["Cl", "12e", 0.2541, 0, 0]], "relaxed_in": "r²SCAN+rVV10", "starting_structure": "a calculated one from the Alexandria database"}, "ground_state": {"method": "r²SCAN+rVV10", "program": "dft", "energy_above_hull_meV_per_atom": 24, "band_gap_eV": 3.48, "magnetic_order": "none"}, "notes_on_the_results": {"notes": ["Spin–orbit coupling doesn't change the gap in r²SCAN on this structure, and so is taken not to change HSE06's."], "on_the_method": {"known_error": "In our tests on ten ionic halides to which it gave 4 to 6 eV, HSE06 was 1.1 to 2.6 eV narrower than the measured band gap."}}, "run_times": {"this_property": ["HSE06 single point with band energies (20 atoms, 2×2×2 k-mesh, bands at 1 k-point): 19 s on 16 vCPUs (Intel Xeon).", "r²SCAN single point, 2 runs (20 atoms): 15 s (3×3×3 k-mesh) and 16 s (4×4×4 k-mesh) on 4 vCPUs (Intel Xeon).", "r²SCAN single point with band energies (20 atoms, 3×3×3 k-mesh, bands at 22 k-points): 18 s on 16 vCPUs (Intel Xeon).", "r²SCAN single point with band energies (20 atoms, 3×3×3 k-mesh, bands at 2 k-points): 21 s on 4 vCPUs (Intel Xeon).", "r²SCAN+SOC single point with band energies (20 atoms, 3×3×3 k-mesh, with a search for the band edges over many further k-points): 8 s on 16 vCPUs (AMD EPYC).", "Together these used 15 vCPU-minutes.", "Of these, the runs added for a study of the band edges with spin–orbit coupling (methods run: r²SCAN, r²SCAN+SOC) used 10 vCPU-minutes.", "A calculation may also rest on runs that weren't added for it."]}}